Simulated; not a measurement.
{"formula": "CuCl", "space_group": "F-43m", "property": "the electronic and static permittivities, Born charges and optical vibrations at Γ", "method": {"name": "the dielectric response, starting from the crystal as relaxed in PBEsol", "program": "our DFT code", "run_in": "PBEsol", "as_run": ["Our DFT code calculated the response to a field and the vibrations at Γ by perturbation theory in PBEsol, for the relaxed crystal. The k-mesh may be coarse for the vibrations. It wasn't refined further, since a small error in their forces would change the static permittivity by under 4%."], "by_quantity": ["birefringence: PBEsol, of the electrons alone, at long wavelengths; in size", "refractive index: PBEsol, of the electrons alone, at long wavelengths"], "in_general": "Perturbation theory gives the electronic permittivity and, except in most magnets, the Born charges. Where it can't take the ground state's functional, another stands in. Harmonic vibrations give the ions' part. Against measurements, r²SCAN's electronic permittivity was typically 5% off (HSE06's 2%), at worst 31% high or 66% low, and the top frequency 3%. Across 120 crystals, r²SCAN's static permittivity was typically 4% off below 20, and 21% above. Our DFT code gives the electrons' response and force constants. A repeat uses VASP. Our own scripts take slopes where runs give only forces or Berry phases, impose symmetry and sum rules, find the modes, and apply Gonze and Lee's formulas.", "caveats": ["In our tests r²SCAN's ε∞ was 7% above measurement in GaAs, but 29% in Cu₂O, whose band edge has d states."]}, "caution": "Some of these results are doubtful; see the notes after them.", "structure": {"cell": {"a": 5.29}, "sites": [["Cu", "4a", 0, 0, 0], ["Cl", "4c", 0.25, 0.25, 0.25]], "relaxed_in": "PBEsol", "starting_structure": "a measured one from the Crystallography Open Database"}, "values": {"electronic_permittivity": 5.59, "static_permittivity": 7.9, "refractive_index": 2.364, "birefringence": 0, "lowest_optical_vibration_at_Γ_in_cm⁻¹": 168, "highest_vibration_at_Γ_without_the_longitudinal_shift_in_cm⁻¹": 168, "highest_vibration_at_Γ_with_the_longitudinal_shift_in_cm⁻¹": 200}, "notes_on_the_results": {"notes": ["Our DFT code calculated the response to a field and the vibrations at Γ by perturbation theory in PBEsol, for the relaxed crystal. The k-mesh may be coarse for the vibrations. It wasn't refined further, since a small error in their forces would change the static permittivity by under 4%.", "Electronic permittivity ε∞, with the ions held: 5.59. Well below the gap and above the vibrations, the mean gives a refractive index of 2.364. In PBEsol, whose gaps are usually too narrow, the least direct gap is only 0.56 eV, so the index and the figures that follow from it may be too large. In our tests r²SCAN's ε∞ was 7% above measurement in GaAs, but 29% in Cu₂O, whose band edge has d states.", "Born charges in e, as means over directions: Cu +1.05, Cl −1.05.", "Static permittivity, with the ions free and the cell held: 7.89. The ions' part comes from the vibration at 168 cm⁻¹, whose kinetic energy is 64% Cl and 36% Cu.", "Optical vibrations at Γ, without the longitudinal shift, in cm⁻¹: 168* (×3). Those marked * are infrared-active. With the field that a long polar wave brings, the highest frequency in any direction is 200 cm⁻¹."], "on_the_method": {"caveats": ["In PBEsol, whose gaps are usually too narrow, the least direct gap is only 0.56 eV, so the index and the figures that follow from it may be too large."]}}, "run_times": {"this_calculation": ["Our DFT code, PBEsol DFPT Γ-point phonons, permittivity and Born charges with their ground state (2 atoms, 1,024 k-points, 4,840-point k-mesh for the field's response in a reduced basis): 1.7 min on 4 vCPUs (Intel Xeon)."]}}